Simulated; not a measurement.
{"property": "segregation of a dopant, solute or vacancy to a planar fault", "host": "Ir", "host_structure": "fcc", "fault": "intrinsic stacking fault on (1 1 1)", "guest": "Sb on a site of Ir", "series": ["Guests on sites of Ir at the intrinsic stacking fault on (1 1 1) in fcc Ir"], "definition": "A segregation energy is that of the cell with the guest at a site, less that with it at the reference, 12.2 Å from the fault's middle. A negative one means that the fault binds the guest.", "method": "r²SCAN, with plane waves and PAW, in a fixed periodic cell of 132 sites, in which the faults lie 24 Å apart and the guest 9.4 Å from its images. The learned potential PET-MAD, which knows no charge, relaxed 15 starts, with the guest or its neighbours pushed off each site. r²SCAN relaxed every atom, from each ideal site, keeping each start's symmetry. The plane waves faded out smoothly about a cutoff of 570 eV, with Gaussian smearing of 0.2 eV, and energies are taken to zero width. It was relaxed on 4×4×1 k-points, and its energy is on 7×7×2. The DFT code's search for lower electronic states ran on each final structure, on the coarser mesh, and included magnetic ones. PBEsol and RPBE repeated the main sites as single points on r²SCAN's structures, at 330 and 330 eV. The structures were scaled by 0.996 for PBEsol and 1.011 for RPBE, which brings the pure host to that functional's own volume. There is no spin–orbit coupling, and no vibration or temperature. Neighbours are listed out to 3.32 Å, or to 1.22 times the nearest one's distance if that is more.", "known_errors": "No segregation energy has been checked directly. The changes that they imply in an intrinsic fault's energy missed their check against four measured alloys of Cu and Ag, with 5 to 10% of solute: all fell, as measured, but the median error was 75% (8 mJ/m²), and the three of Cu fell too far. Wider or longer cells, or denser k-meshes, moved the energies of ten substitutional solutes in nonmagnetic elemental metals by 0.005 eV (5%) on average, and at most by 0.02. Larger cells weren't tried in compounds. A search with three times the starts and no symmetry changed one of 13 cases drawn at random, none of them an interstitial, by over 0.01 eV. That was Ni in TiN, by 0.06, which can leave its site in several directions. A metal's expansion is an estimate, corrected by the finer mesh's stress and a guessed stiffness, and can differ by 0.05 Å from its relaxed structure's.", "segregation_energy_on_the_site_nearest_the_fault's_middle_eV": {"r2SCAN": -0.273, "PBEsol": -0.26, "RPBE": -0.248}, "agreement": "The methods agree on the sign. They span 0.025, or 10% of their mean size.", "sites": [{"height_ang": -1.12, "segregation_energy_eV": {"r2SCAN": -0.273, "PBEsol": -0.26, "RPBE": -0.248}, "r2SCAN": {"without_the_guest": {"stacking": "hexagonal", "neighbours_ang": "9 Ir at 2.718, 3 Ir at 2.741", "bader_charge_e": -0.02}, "neighbours_ang": "3 Ir at 2.754, 6 Ir at 2.760, 3 Ir at 2.777", "move_off_the_site_ang": 0.04, "bader_charge_e": 1.03, "segregation_on_the_coarser_mesh_eV": -0.24}}, {"height_ang": -3.34, "segregation_energy_eV": {"r2SCAN": -0.089, "PBEsol": -0.073, "RPBE": -0.072}, "r2SCAN": {"without_the_guest": {"stacking": "cubic", "neighbours_ang": "6 Ir at 2.715, 6 Ir at 2.719", "bader_charge_e": 0.02}, "neighbours_ang": "9 Ir at 2.750, 3 Ir at 2.773", "move_off_the_site_ang": 0.02, "bader_charge_e": 1.06, "segregation_on_the_coarser_mesh_eV": -0.03}}, {"height_ang": -5.55, "segregation_energy_eV": {"r2SCAN": 0.052}, "r2SCAN": {"without_the_guest": {"stacking": "cubic", "neighbours_ang": "3 Ir at 2.713, 9 Ir at 2.720", "bader_charge_e": 0.0}, "neighbours_ang": "6 Ir at 2.751, 6 Ir at 2.764", "move_off_the_site_ang": 0.01, "bader_charge_e": 1.03, "segregation_on_the_coarser_mesh_eV": 0.092}}, {"height_ang": -10.0, "segregation_energy_eV": {"r2SCAN": -0.006}, "r2SCAN": {"without_the_guest": {"stacking": "cubic", "neighbours_ang": "12 Ir at 2.719", "bader_charge_e": 0.0}, "neighbours_ang": "6 Ir at 2.751, 6 Ir at 2.765", "move_off_the_site_ang": 0.0, "bader_charge_e": 1.03, "segregation_on_the_coarser_mesh_eV": 0.003}}, {"height_ang": -12.22, "role": "the reference", "stands_at_eV": 0.0, "r2SCAN": {"without_the_guest": {"stacking": "cubic", "neighbours_ang": "12 Ir at 2.719", "bader_charge_e": 0.0}, "neighbours_ang": "6 Ir at 2.751, 6 Ir at 2.765", "move_off_the_site_ang": 0.0, "bader_charge_e": 1.03}}], "change_in_the_fault's_energy_for_each_percent_of_those_sites_mJ_per_m2": {"about": "It's an estimate for dilute guests spread at random, with no segregation. One part sums the energies on the 6 atomic planes of Ir nearest the fault, and is uncertain by about 0.9, from the reference alone. The other is from the clean fault's energies in the DFT code under biaxial strains of ±2%, as each per cent changes the lattice by +0.118%, taken as alike along all axes.", "r2SCAN": -17.4, "its_parts": {"from_the_sites": -15.5, "from_the_lattice": -2.0}}, "relaxation_volume_at_the_reference_from_the_cell's_pressure_r2SCAN_ang3": 5.0, "clean_fault_r2SCAN": {"energy_mJ_per_m2": 437, "expansion_along_the_normal_ang": 0.01, "volume_for_each_site_ang3": 14.22}, "perfect_crystal_r2SCAN": {"space_group": "Fm-3m (225)", "unstrained_cell_to_which_the_indices_refer": {"a_ang": 3.845, "b_ang": 3.845, "c_ang": 3.845, "alpha": 90.0, "beta": 90.0, "gamma": 90.0}, "bulk_modulus_at_fixed_shape_and_sites_GPa": 377}, "structures_r2SCAN": {"about": "The atoms are those nearest the guest, in Å from it, with z along the fault's normal.", "cell_ang": [[8.157, -4.709, 0.0], [0.0, 9.419, 0.0], [0.0, 0.0, 24.431]], "at_a_height_of_-1.12_ang": ["Sb 0.000 0.000 0.000", "Ir 1.398 0.807 2.231", "Ir 0.000 -1.614 2.231", "Ir -1.398 0.807 2.231", "Ir 1.372 2.395 -0.038", "Ir 2.760 -0.010 -0.038", "Ir -1.388 -2.385 -0.038", "Ir 1.388 -2.385 -0.038", "Ir -2.760 -0.010 -0.038", "Ir -1.372 2.395 -0.038", "Ir 1.376 0.794 -2.278", "Ir 0.000 -1.589 -2.278", "Ir -1.376 0.794 -2.278", "Ir -2.715 -1.567 2.220", "Ir 2.715 -1.567 2.220", "Ir 0.000 3.135 2.220", "Ir -2.715 -1.567 -2.256", "Ir 2.715 -1.567 -2.256", "Ir 0.000 3.134 -2.256", "Ir 0.000 0.000 4.427", "Ir 4.072 2.351 -0.037", "Ir 0.000 -4.701 -0.037", "Ir -4.072 2.351 -0.037", "Ir 1.364 -3.926 2.222", "Ir -2.718 3.144 2.222", "Ir 1.357 -3.929 -2.263", "Ir -2.724 3.140 -2.263", "Ir -1.360 -0.785 -4.473", "Ir 0.000 1.571 -4.473", "Ir 1.360 -0.785 -4.473"], "at_the_reference": ["Sb 0.000 0.000 0.000", "Ir 1.375 2.382 0.000", "Ir 2.751 0.000 0.000", "Ir -1.375 -2.382 0.000", "Ir 1.375 -2.382 0.000", "Ir -2.751 0.000 0.000", "Ir -1.375 2.382 0.000", "Ir 1.378 0.796 -2.260", "Ir -1.378 -0.796 2.260", "Ir 1.378 -0.796 2.260", "Ir 0.000 -1.592 -2.260", "Ir 0.000 1.592 2.260", "Ir -1.378 0.796 -2.260", "Ir 2.716 1.568 2.223", "Ir -2.716 -1.568 -2.223", "Ir 0.000 -3.137 2.223", "Ir 2.716 -1.568 -2.223", "Ir -2.716 1.568 2.223", "Ir 0.000 3.137 -2.223", "Ir 4.078 2.355 0.000", "Ir 0.000 4.709 0.000", "Ir 4.078 -2.355 0.000", "Ir 2.724 -3.141 2.228", "Ir 1.359 -3.930 -2.228", "Ir -1.359 3.930 2.228", "Ir -2.724 3.141 -2.228", "Ir 1.361 0.786 4.453", "Ir -1.361 -0.786 -4.453", "Ir 0.000 -1.571 4.453", "Ir 1.361 -0.786 -4.453"]}, "run_times": ["r²SCAN relaxation of the perfect crystal, in the DFT code (1 atoms): 14 s on 8 vCPUs (AMD EPYC).", "r²SCAN relaxation of a fault, with single points of it and of the perfect crystal, in the DFT code, in which at least one calculation stopped for want of memory (11 atoms): 489 s on 16 vCPUs (AMD EPYC).", "a search of a guest's sites and forms on the learned potential PET-MAD (132 atoms): 98 s on 16 vCPUs (AMD EPYC).", "r²SCAN runs of the wide cell without a guest, in the DFT code, 2 runs (132 atoms): 150 to 470 s each on 16 vCPUs (AMD EPYC, Intel Xeon).", "r²SCAN relaxation and single point of a guest at one site, in the DFT code, 5 runs (132 atoms): 1,897 to 4,003 s each on 16 vCPUs (AMD EPYC, Intel Xeon).", "PBEsol search for the perfect crystal's volume, in the DFT code (1 atoms): 5 s on 8 vCPUs (AMD EPYC).", "PBEsol single points on r²SCAN's structures, in the DFT code, 3 runs (132 atoms): 304 to 717 s each on 16 vCPUs (AMD EPYC).", "RPBE search for the perfect crystal's volume, in the DFT code (1 atoms): 4 s on 8 vCPUs (AMD EPYC).", "RPBE single points on r²SCAN's structures, in the DFT code, 3 runs (132 atoms): 368 to 894 s each on 16 vCPUs (Intel Xeon)."]}